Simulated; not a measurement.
{"formula": "In4CrBr7", "space_group": "C2/m", "property": "plasma frequency and Fermi velocity", "method": {"name": "r²SCAN+U+rVV10 (U = 1 eV on Cr)", "program": "The DFT code and BoltzTraP2 26.3.1", "known_error": "In our tests on 28 metals, its plasma frequencies missed the measured ones by 13% in the median and were mostly too high, most of all in the magnets Fe and FeSn, at 1.7 and 2.6 times the measured."}, "notes": ["BoltzTraP2 interpolated the bands from 1332 irreducible k-points. The sums over the Fermi surface are at 300 K, without spin–orbit coupling. The plasma frequency is Drude's, unscreened. All electrons are taken to have one mean free path λ, which isn't calculated. Correlations that make electrons heavier are left out.", "These figures depend on the U, and this method can leave a real Mott insulator metallic.", "These are the figures of the magnetic order that is given, and can change much with that order.", "The remaining notes are on the crystal's structure and ground state.", "r²SCAN+U+rVV10 can choose the wrong magnetic order, or give one to a crystal that really has none."], "caution": "The crystal's structure or ground state is in some doubt; see the notes after the results.", "values": {"plasma_frequency_eV": 1.53, "rms_fermi_velocity_1e5_m_per_s": 3.22, "resistivity_times_mean_free_path_1e-16_ohm_m2": 83.7, "lowest_plasma_frequency_eV": 0.5, "highest_plasma_frequency_eV": 2.48, "resistivity_times_mean_free_path_along_best_axis_1e-16_ohm_m2": 35.5, "resistivity_times_mean_free_path_along_worst_axis_1e-16_ohm_m2": 373, "spin_polarisation_of_current_percent": 68}, "structure": {"cell": {"a": 20.15, "b": 5.19, "c": 7.173, "beta": 106.26}, "sites": [["In", "4i", 0.3166, 0, 0.7792], ["In", "4i", 0.4253, 0, 0.3677], ["Cr", "2a", 0, 0, 0], ["Br", "2b", 0, 0.5, 0], ["Br", "4i", 0.0812, 0, 0.3419], ["Br", "4i", 0.1063, 0, 0.8722], ["Br", "4i", 0.2804, 0, 0.3246]], "relaxed_in": "r²SCAN+U+rVV10 (U = 1 eV on Cr)", "starting_structure": "a calculated one from the Alexandria database"}, "ground_state": {"method": "r²SCAN+U+rVV10", "program": "dft", "energy_above_hull_meV_per_atom": 49, "magnetic_order": "ferromagnetic", "kind_of_order_is_decided_in_this_method": false}, "notes_on_the_results": {"notes": ["The plasma frequency is 2.48 eV along b, 0.76 at 24° from [101] and 0.50 at 28° from [10−1], with a root mean square of 1.53.", "The resistivity times λ is 35.5 × 10⁻¹⁶ Ω m² along b, 200 at 33° from the normal to the ab plane and 373 at 16° from [10−1], with a harmonic mean of 83.7.", "The mean plasma frequency is 1.40 eV for the majority spin and 0.61 eV for the minority spin, which add in squares. In these sums the two spins have 0.14 and 0.12 states per eV and atom, with root-mean-square velocities of 4.01 and 1.90 × 10⁵ m/s. With one relaxation time, the current's spin polarisation is 68%, in favour of the majority spin.", "The remaining notes are on the crystal's structure and ground state.", "The magnetic order is undecided, since the lowest states are too close to rank with confidence.", "The crystal comes out as a metal with its U, which suits insulators: a U favours moments, and an order of charges or orbitals that would open a gap can be missed."]}, "run_times": {"this_property": ["r²SCAN+U+rVV10 single point with band energies, 8 runs (12 atoms, 280 k-points, spin-polarised): from 45 s (bands at 64 k-points) to 2.5 min (bands at 666 k-points) on 16 vCPUs (Intel Xeon), summing to 12 min.", "BoltzTraP2, band interpolation and Boltzmann transport, 4 runs (12 atoms, 3 bands): from 2 s (64 irreducible k-points) to 12 s (1,332 irreducible k-points) on 4 vCPUs (AMD EPYC), summing to 20 s.", "Together these used 3.2 vCPU-hours."]}}